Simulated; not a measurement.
{"formula": "Ra2AlCmO5", "space_group": "P2_1/m", "property": "electric field gradients and quadrupole couplings", "method": {"name": "r²SCAN", "program": "dft", "known_error": "In our tests on 74 crystals, none a known magnet or with a U, 83 quadrupole couplings lay typically 10% from the measured ones, but small ones can be far off, and in four salts with nearly degenerate d orbitals Fe's Mössbauer splittings were mostly 1.6 to 3 times too large."}, "notes": ["The gradients are for atoms at rest. Vzz is the tensor's principal value of largest size. A coupling is the size of eQVzz/h, for the isotope's tabulated quadrupole moment Q (Stone, IAEA, INDC(NDS)-0833, 2021). A site's number counts its element's sites in the structure's order.", "Spin–orbit coupling is left out, which can move the gradients at and beside Cm. In our tests it moved some heavy elements' by next to nothing, and Bi's in Bi₂Se₃ by over half.", "We haven't compared a gradient at Ra1 and Ra2 with measurement, so the known error doesn't cover it.", "The gradients are those of the magnetic state, whose order, uneven filling of the orbitals or slight distortion can give a site a gradient or an asymmetry that the structure's symmetry forbids. Where it makes a site's atoms differ, the largest is given. An NQR line leaves out the hyperfine field of that order, which would split it.", "The remaining notes are on the crystal's structure and ground state.", "Nearly all the compounds of Cm and Ra from which the hull is built are copies of like elements' compounds, so a missing competing phase is likelier than usual.", "The gap in r²SCAN is typically 20 to 30% too narrow, by our tests.", "With spin–orbit coupling a gap in r²SCAN is usually too narrow, so it needn't be nearer the real one than the gap without.", "r²SCAN can choose the wrong magnetic order, or give one to a crystal that really has none."], "caution": "Some of these results are doubtful; see the notes after them.", "values": {"sites": {"Ra1": {"Vzz_1e21_V_per_m2": 31.7, "asymmetry": 0.85}, "Ra2": {"Vzz_1e21_V_per_m2": 21.5, "asymmetry": 0.62}, "Al": {"Vzz_1e21_V_per_m2": -1.11, "asymmetry": 0.44, "Vzz_axis": "at 21° to its shortest bond (to O)", "isotope": "27Al", "quadrupole_coupling_size_MHz": 3.95, "highest_NQR_line_MHz": 1.14}, "Cm": {"Vzz_1e21_V_per_m2": null}, "O1": {"Vzz_1e21_V_per_m2": -2.26, "asymmetry": 0.66, "isotope": "17O", "quadrupole_coupling_size_MHz": 1.4, "highest_NQR_line_MHz": 0.392}, "O2": {"Vzz_1e21_V_per_m2": 1.84, "asymmetry": 0.49, "isotope": "17O", "quadrupole_coupling_size_MHz": 1.14, "highest_NQR_line_MHz": 0.329}, "O3": {"Vzz_1e21_V_per_m2": 1.35, "asymmetry": 0.63, "isotope": "17O", "quadrupole_coupling_size_MHz": 0.836, "highest_NQR_line_MHz": 0.235}, "O4": {"Vzz_1e21_V_per_m2": -0.82, "asymmetry": 0.51, "isotope": "17O", "quadrupole_coupling_size_MHz": 0.509, "highest_NQR_line_MHz": 0.146}}}, "structure": {"cell": {"a": 7.445, "b": 6.223, "c": 7.625, "beta": 117.72}, "sites": [["Ra", "2e", 0.1652, 0.25, 0.3655], ["Ra", "2e", 0.6257, 0.25, 0.8836], ["Al", "2e", 0.6669, 0.25, 0.3375], ["Cm", "2e", 0.1065, 0.25, 0.8527], ["O", "2a", 0, 0, 0], ["O", "2e", 0.4027, 0.25, 0.1733], ["O", "2e", 0.7457, 0.25, 0.5946], ["O", "4f", 0.2349, 0.5185, 0.7254]], "relaxed_in": "r²SCAN", "starting_structure": "a guess, made by putting other elements into another crystal's structure, with its cell estimated from like compounds, by learned potentials and a fit to DFT's volumes"}, "ground_state": {"method": "r²SCAN", "program": "dft", "energy_above_hull_meV_per_atom": 0, "magnetic_order": "antiferromagnetic"}, "notes_on_the_results": {"notes": ["In 10²¹ V/m², Vzz comes out as +41.5 (asymmetry 0.32) at Cm. That isn't given as a value, since the f shell may be partly filled, and this calculation can't be relied on for which of its orbitals are filled.", "By Löwdin's projections, Al's p orbital along the axis of Vzz holds 0.45 electrons, and the two across it 0.44 each on average. These counts move charge from anions to cations, so they compare only between sites with like neighbours, and to about 0.03 electron. In our tests an imbalance of under 0.2 electron followed the gradient poorly.", "Where the asymmetry is near 1, Vzz's sign and axis say little.", "The remaining notes are on the crystal's structure and ground state.", "The crystal's relaxation began in space group P2_1 with 18 atoms in the primitive cell, and ended within 0.03 Å of the higher symmetry of space group P2_1/m."]}, "run_times": {"this_property": ["r²SCAN single point with electric field gradients (18 atoms, 120 k-points, spin-polarised): 28 s on 16 vCPUs (AMD EPYC).", "r²SCAN single point (18 atoms, 120 k-points, spin-polarised): 36 s on 16 vCPUs (AMD EPYC).", "Together these used 17 vCPU-minutes."]}}